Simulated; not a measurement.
{"formula": "LaFe2Al8", "space_group": "Pbam", "property": "surface energy and work function", "of": {"face": "(1 1 0)", "termination": "half a plane of Al, with Al at 0.36 Å beneath it as cut"}, "method": {"name": "r²SCAN on a slab", "program": "dft", "known_error": "In our r²SCAN tests on four faces of Fe and Ni, work functions were 0.25 to 1.0 eV too low, and Fe's mean surface energy matched measurement; other magnets' are untested."}, "notes": ["The slab was started in the crystal's magnetic order, and no other was tried at the face.", "The surface stress is rough: in our test on one face of a metal, it went from 0.8 to 1.9 N/m with the mesh and the thickness.", "The moments are sizes, for each element's outermost atoms, however deep those lie. Each is within a sphere whose radius is about 0.4 of its atom's shortest bond, so a change in that bond at the face changes the value by that alone.", "The cut leaves half of one plane on each side, and a face that ends in a whole plane can have very different values.", "The cut breaks 28.4 Al–Al (2.62 to 3.16 Å), 15.5 Fe–Al (2.42 to 2.62 Å), 7.7 La–Al (3.22 to 3.23 Å) and 2.6 Fe–Fe (2.61 Å) bonds per nm², for the two new faces together.", "The slab is bare and stoichiometric. A learned potential (PET-OMat) chose its cut and starting positions, from which r²SCAN relaxed it. A reconstruction may have been missed, and no other thickness was tried.", "The remaining notes are on the crystal's structure and ground state.", "r²SCAN can give a metal moments that are too large, or that the real one lacks, and can choose the wrong order."], "caution": "Some of these results are doubtful; see the notes after them.", "structure": {"cell": {"a": 12.528, "b": 14.334, "c": 4.068}, "sites": [["La", "4g", 0.1599, 0.1812, 0], ["Fe", "4g", 0.0314, 0.5868, 0], ["Fe", "4g", 0.1478, 0.9014, 0], ["Al", "2a", 0, 0, 0], ["Al", "2d", 0, 0.5, 0.5], ["Al", "4g", 0.0929, 0.7451, 0], ["Al", "4g", 0.1679, 0.4532, 0], ["Al", "4h", 0.0272, 0.8678, 0.5], ["Al", "4h", 0.0479, 0.3215, 0.5], ["Al", "4h", 0.1578, 0.6199, 0.5], ["Al", "4h", 0.1676, 0.0056, 0.5], ["Al", "4h", 0.2325, 0.828, 0.5]], "relaxed_in": "r²SCAN", "starting_structure": "a calculated one from the Materials Project", "slab": {"atoms": 176, "thickness_A": 18.9, "surface_cell": {"a": 8.14, "b": 19.04, "gamma": 90.0}}}, "values": {"surface_energy_J_per_m2": 1.53, "work_function_eV": 4.01, "tensile_surface_stress_averaged_over_directions_N_per_m": 1.4, "outer_atoms_move_out_from_slab_middle_A": {"Al": {"least": -0.09, "greatest": 0.34}}, "moment_within_spheres_of_topmost_atoms_μB": {"Fe": 2.23}, "their_moment_within_spheres_in_the_crystal_μB": {"Fe": 1.73}}, "ground_state": {"method": "r²SCAN", "program": "dft", "energy_above_hull_meV_per_atom": 0, "magnetic_order": "antiferromagnetic"}, "notes_on_the_results": {"notes": ["Relaxing forms new Fe–Al bonds of 2.54 Å in place of severed ones.", "It moves Al atoms by up to 2.1 Å, so the values are of a face that has rearranged, and may no longer end as it was cut.", "Another cut of this face gives 1.57 J/m², as the mean of its two sides."]}, "run_times": {"this_property": ["The learned potential PET-OMat, first guess at the structure, which DFT may not use (88 atoms): 9 s on 4 vCPUs (Intel Xeon).", "The learned potential PET-OMat, screening and relaxations of candidate slabs, 5 runs: from 9 s (at most 96 atoms) to 5.9 min (at most 200 atoms, 4 faces) on 16 vCPUs (AMD EPYC), summing to 16 min.", "r²SCAN relaxation in a fixed cell, 3 runs (88 atoms, 15 k-points, spin-polarised, cell with vacuum): from 2.0 min to 3.0 min (both of those: 6 steps) on 16 vCPUs (AMD EPYC), summing to 7.4 min.", "r²SCAN relaxation in a fixed cell, 2 runs (176 atoms, 10 k-points, spin-polarised, cell with vacuum): 5.9 min (6 steps) and 8.3 min (7 steps) on 32 vCPUs (AMD EPYC).", "r²SCAN single point, 7 runs (spin-polarised): from 2.8 min (88 atoms, 175 k-points) to 14 min (176 atoms, 21 k-points, cell with vacuum) on 16 vCPUs, summing to 49 min.", "r²SCAN single point (176 atoms, 21 k-points, spin-polarised, cell with vacuum): 12 min on 32 vCPUs (AMD EPYC).", "Together these used 33 vCPU-hours.", "These runs were for 5 cuts of its faces together."]}}